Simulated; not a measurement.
{"formula": "Ca3Mg", "space_group": "P4/mmm", "property": "electric field gradients and quadrupole couplings", "method": {"name": "r²SCAN", "program": "dft", "known_error": "In our tests on 74 crystals, 83 quadrupole couplings of various elements lay typically 10% from the measured ones, and within 25% four times in five, though small ones can be far off."}, "notes": ["The gradients are for atoms at rest. Vzz is the tensor's principal value of largest size. A coupling is the size of eQVzz/h, for the isotope's tabulated quadrupole moment Q (Stone, IAEA, INDC(NDS)-0833, 2021). A site's number counts its element's sites in the structure's order."], "caution": "Some of these results are doubtful; see the notes after them.", "values": {"sites": {"Ca1": {"Vzz_1e21_V_per_m2": -0.17, "asymmetry": 0.0, "isotope": "43Ca", "quadrupole_coupling_size_MHz": 0.172, "highest_NQR_line_MHz": 0.037}, "Ca2": {"Vzz_1e21_V_per_m2": -0.01}, "Mg": {"Vzz_1e21_V_per_m2": 0.11, "asymmetry": 0.0, "Vzz_axis": "along c", "isotope": "25Mg", "quadrupole_coupling_size_MHz": 0.518, "highest_NQR_line_MHz": 0.156}}}, "structure": {"cell": {"a": 3.967, "c": 9.502}, "sites": [["Ca", "1a", 0, 0, 0], ["Ca", "2h", 0.5, 0.5, 0.2913], ["Mg", "1b", 0, 0, 0.5]], "relaxed_in": "r²SCAN", "starting_structure": "a calculated one from the Alexandria database"}, "ground_state": {"method": "r²SCAN", "program": "dft", "energy_above_hull_meV_per_atom": 15, "magnetic_order": "none"}, "notes_on_the_results": {"notes": ["At Ca1 and Ca2, a coarser mesh of k-points may change the gradient by up to a quarter, or by 0.04 × 10²¹ V/m² where it is small.", "At Ca2 the asymmetry comes out as 0.00, and 43Ca's coupling and highest NQR line as 0.012 and 0.003 MHz. Only Vzz is given as a value, and it shows only that the gradient is near zero, since in a metal so small a one may be mostly the k-mesh's noise."]}, "run_times": {"this_property": ["r²SCAN single point with electric field gradients (4 atoms, 7,056 k-points): 11 s on 16 vCPUs (AMD EPYC).", "r²SCAN single point with electric field gradients (4 atoms, 2,700 k-points): 18 s on 4 vCPUs (AMD EPYC).", "Together these used 4.1 vCPU-minutes."]}}